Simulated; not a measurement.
{"formula": "MnNb2O6", "space_group": "Pbcn", "property": "infrared spectrum", "method": {"name": "r²SCAN+U (U = 1.7 eV on Mn), from the harmonic vibrations at Γ and the Born charges, with those charges from Berry phases, and with the electronic permittivity in HSE06", "program": "dft", "known_error": "In our tests of r²SCAN on 200 measured infrared and Raman lines of 41 crystals, half of the frequencies were within 1.6% and nine in ten within 7%, soft ones worst, but no intensity was compared with a measurement; none of those tests was on a magnet."}, "notes": ["In our tests HSE06's electronic permittivity was 5% below the measured one in MnO, and 7 to 25% below PBEsol+U's in four oxides.", "By symmetry, the optical modes are 13Ag + 14B1g + 13B2g + 14B3g, seen in Raman spectra alone; 13B1u + 12B2u + 13B3u, seen in infrared spectra alone; and 13Au, seen in neither.", "Only a few kinds of bond are examined in naming a mode's motion, so it may also stretch others.", "The magnetic order has less symmetry than the atoms, and the modes are averaged over its domains, so any splitting that it causes is left out.", "The lines are at their harmonic, transverse frequencies. Stability away from Γ wasn't calculated. Intensities are areas, averaged over directions and for a mole of the formula as it's written. A relative one has the largest as 100, and is null where symmetry forbids the line. Brackets give the direction of the field that is absorbed. Only the main shares of the kinetic energy are given.", "The remaining notes are on the crystal's structure and ground state.", "In our tests on oxides of divalent Mn or Ni, the gap in r²SCAN with a U was mostly too narrow, by up to 1.8 eV.", "r²SCAN+U can choose the wrong magnetic order, or give one to a crystal that really has none."], "caution": "Some of these results are doubtful; see the notes after them.", "structure": {"cell": {"a": 14.459, "b": 5.786, "c": 5.08}, "sites": [["Mn", "4c", 0, 0.1776, 0.25], ["Nb", "8d", 0.1621, 0.3181, 0.7584], ["O", "8d", 0.0817, 0.117, 0.9047], ["O", "8d", 0.0987, 0.4005, 0.4397], ["O", "8d", 0.2444, 0.3723, 0.0866]], "relaxed_in": "r²SCAN+U (U = 1.7 eV on Mn)", "starting_structure": "a measured one from the Crystallography Open Database"}, "values": {"infrared_active_lines": 38, "strongest_line_cm-1": 682, "its_intensity_km_per_mol": 1700, "total_intensity_km_per_mol": 11820, "highest_polar_longitudinal_frequency_cm-1": 874, "lines": [{"frequency_cm-1": 67, "symmetry": "B3g", "relative_intensity": null, "raman_active": true, "kinetic_energy": "Nb 71%, O 29%"}, {"frequency_cm-1": 73, "symmetry": "Ag", "relative_intensity": null, "raman_active": true, "kinetic_energy": "Nb 71%, O 27%"}, {"frequency_cm-1": 84, "symmetry": "Au", "relative_intensity": null, "raman_active": false, "kinetic_energy": "Nb 42%, Mn 37%, O 21%"}, {"frequency_cm-1": 106, "symmetry": "B3u (∥ a)", "relative_intensity": 0, "raman_active": false, "kinetic_energy": "Mn 43%, Nb 34%, O 23%"}, {"frequency_cm-1": 121, "symmetry": "B2g", "relative_intensity": null, "raman_active": true, "kinetic_energy": "Nb 69%, O 27%"}, {"frequency_cm-1": 127, "symmetry": "B2u (∥ b)", "relative_intensity": 1, "raman_active": false, "kinetic_energy": "Nb 70%, Mn 26%"}, {"frequency_cm-1": 128, "symmetry": "B2g", "relative_intensity": null, "raman_active": true, "kinetic_energy": "Nb 46%, Mn 32%, O 22%"}, {"frequency_cm-1": 131, "symmetry": "B1g", "relative_intensity": null, "raman_active": true, "kinetic_energy": "Nb 70%, O 27%"}, {"frequency_cm-1": 135, "symmetry": "B3g", "relative_intensity": null, "raman_active": true, "kinetic_energy": "Nb 65%, Mn 24%"}, {"frequency_cm-1": 138, "symmetry": "Ag", "relative_intensity": null, "raman_active": true, "kinetic_energy": "Mn 45%, Nb 42%"}, {"frequency_cm-1": 153, "symmetry": "B1u (∥ c)", "relative_intensity": 2, "raman_active": false, "kinetic_energy": "Mn 44%, Nb 40%, O 16%"}, {"frequency_cm-1": 158, "symmetry": "B1g", "relative_intensity": null, "raman_active": true, "kinetic_energy": "Mn 77%, Nb 15%"}, {"frequency_cm-1": 166, "symmetry": "B1u (∥ c)", "relative_intensity": 0, "raman_active": false, "kinetic_energy": "Nb 41%, Mn 35%, O 24%"}, {"frequency_cm-1": 168, "symmetry": "B1g", "relative_intensity": null, "raman_active": true, "kinetic_energy": "Mn 44%, O 35%, Nb 21%"}, {"frequency_cm-1": 173, "symmetry": "B3g", "relative_intensity": null, "raman_active": true, "kinetic_energy": "Mn 43%, O 42%"}, {"frequency_cm-1": 175, "symmetry": "B3u (∥ a)", "relative_intensity": 8, "raman_active": false, "kinetic_energy": "O 48%, Mn 41%"}, {"frequency_cm-1": 176, "symmetry": "B2u (∥ b)", "relative_intensity": 2, "raman_active": false, "kinetic_energy": "Mn 38%, Nb 31%, O 31%"}, {"frequency_cm-1": 177, "symmetry": "B1u (∥ c)", "relative_intensity": 11, "raman_active": false, "kinetic_energy": "O 51%, Nb 26%, Mn 23%"}, {"frequency_cm-1": 177, "symmetry": "B3g", "relative_intensity": null, "raman_active": true, "kinetic_energy": "Mn 72%, Nb 18%"}, {"frequency_cm-1": 180, "symmetry": "Au", "relative_intensity": null, "raman_active": false, "kinetic_energy": "Mn 50%, Nb 38%"}, {"frequency_cm-1": 191, "symmetry": "B2g", "relative_intensity": null, "raman_active": true, "kinetic_energy": "Nb 40%, Mn 39%, O 21%"}, {"frequency_cm-1": 196, "symmetry": "B1g", "relative_intensity": null, "raman_active": true, "kinetic_energy": "Nb 51%, Mn 24%, O 24%"}, {"frequency_cm-1": 196, "symmetry": "B3u (∥ a)", "relative_intensity": 20, "raman_active": false, "kinetic_energy": "Mn 50%, Nb 28%, O 22%"}, {"frequency_cm-1": 197, "symmetry": "Au", "relative_intensity": null, "raman_active": false, "kinetic_energy": "Nb 65%, O 35%"}, {"frequency_cm-1": 204, "symmetry": "B3g", "relative_intensity": null, "raman_active": true, "kinetic_energy": "O 59%, Mn 21%, Nb 20%"}, {"frequency_cm-1": 206, "symmetry": "Ag", "relative_intensity": null, "raman_active": true, "kinetic_energy": "O 45%, Mn 29%, Nb 26%"}, {"frequency_cm-1": 207, "symmetry": "B2u (∥ b)", "relative_intensity": 18, "raman_active": false, "kinetic_energy": "O 75%"}, {"frequency_cm-1": 216, "symmetry": "Ag", "relative_intensity": null, "raman_active": true, "kinetic_energy": "O 58%, Nb 35%"}, {"frequency_cm-1": 216, "symmetry": "B3u (∥ a)", "relative_intensity": 9, "raman_active": false, "kinetic_energy": "O 74%, Nb 20%"}, {"frequency_cm-1": 223, "symmetry": "B1u (∥ c)", "relative_intensity": 59, "raman_active": false, "kinetic_energy": "O 71%, Nb 26%"}, {"frequency_cm-1": 231, "symmetry": "Au", "relative_intensity": null, "raman_active": false, "kinetic_energy": "Nb 80%"}, {"frequency_cm-1": 233, "symmetry": "B3u (∥ a)", "relative_intensity": 2, "raman_active": false, "kinetic_energy": "Nb 69%, O 27%"}, {"frequency_cm-1": 235, "symmetry": "B1u (∥ c)", "relative_intensity": 48, "raman_active": false, "kinetic_energy": "O 50%, Mn 29%, Nb 21%"}, {"frequency_cm-1": 236, "symmetry": "Ag", "relative_intensity": null, "raman_active": true, "kinetic_energy": "O 63%, Nb 26%"}, {"frequency_cm-1": 241, "symmetry": "B2g", "relative_intensity": null, "raman_active": true, "kinetic_energy": "Nb 54%, O 26%, Mn 19%"}, {"frequency_cm-1": 244, "symmetry": "B1g", "relative_intensity": null, "raman_active": true, "kinetic_energy": "Nb 64%, O 27%"}, {"frequency_cm-1": 248, "symmetry": "B2u (∥ b)", "relative_intensity": 42, "raman_active": false, "kinetic_energy": "Nb 51%, O 47%"}, {"frequency_cm-1": 253, "symmetry": "B2g", "relative_intensity": null, "raman_active": true, "kinetic_energy": "O 75%, Nb 23%"}, {"frequency_cm-1": 262, "symmetry": "B3g", "relative_intensity": null, "raman_active": true, "kinetic_energy": "O 99%"}, {"frequency_cm-1": 263, "symmetry": "B1g", "relative_intensity": null, "raman_active": true, "kinetic_energy": "O 51%, Mn 26%, Nb 23%"}, {"frequency_cm-1": 264, "symmetry": "B1u (∥ c)", "relative_intensity": 2, "raman_active": false, "kinetic_energy": "O 78%"}, {"frequency_cm-1": 267, "symmetry": "B3u (∥ a)", "relative_intensity": 0, "raman_active": false, "kinetic_energy": "O 53%, Nb 24%, Mn 23%"}, {"frequency_cm-1": 268, "symmetry": "Au", "relative_intensity": null, "raman_active": false, "kinetic_energy": "O 77%, Nb 23%"}, {"frequency_cm-1": 271, "symmetry": "B2u (∥ b)", "relative_intensity": 5, "raman_active": false, "kinetic_energy": "O 97%"}, {"frequency_cm-1": 278, "symmetry": "Ag", "relative_intensity": null, "raman_active": true, "kinetic_energy": "O 77%, Nb 23%"}, {"frequency_cm-1": 280, "symmetry": "B2g", "relative_intensity": null, "raman_active": true, "kinetic_energy": "O 91%"}, {"frequency_cm-1": 281, "symmetry": "B3g", "relative_intensity": null, "raman_active": true, "kinetic_energy": "O 38%, Mn 32%, Nb 30%"}, {"frequency_cm-1": 289, "symmetry": "Ag", "relative_intensity": null, "raman_active": true, "kinetic_energy": "O 71%, Nb 28%"}, {"frequency_cm-1": 292, "symmetry": "B1u (∥ c)", "relative_intensity": 0, "raman_active": false, "kinetic_energy": "O 93%"}, {"frequency_cm-1": 293, "symmetry": "Au", "relative_intensity": null, "raman_active": false, "kinetic_energy": "O 96%"}, {"frequency_cm-1": 296, "symmetry": "B1g", "relative_intensity": null, "raman_active": true, "kinetic_energy": "O 96%"}, {"frequency_cm-1": 300, "symmetry": "B2g", "relative_intensity": null, "raman_active": true, "kinetic_energy": "O 88%"}, {"frequency_cm-1": 313, "symmetry": "Ag", "relative_intensity": null, "raman_active": true, "kinetic_energy": "O 98%"}, {"frequency_cm-1": 314, "symmetry": "B3u (∥ a)", "relative_intensity": 6, "raman_active": false, "kinetic_energy": "O 79%"}, {"frequency_cm-1": 325, "symmetry": "Au", "relative_intensity": null, "raman_active": false, "kinetic_energy": "O 87%"}, {"frequency_cm-1": 329, "symmetry": "B1g", "relative_intensity": null, "raman_active": true, "kinetic_energy": "O 72%"}, {"frequency_cm-1": 330, "symmetry": "B1u (∥ c)", "relative_intensity": 24, "raman_active": false, "kinetic_energy": "O 41%, Mn 34%, Nb 24%"}, {"frequency_cm-1": 341, "symmetry": "B2u (∥ b)", "relative_intensity": 8, "raman_active": false, "kinetic_energy": "O 71%, Nb 29%"}, {"frequency_cm-1": 344, "symmetry": "B3g", "relative_intensity": null, "raman_active": true, "kinetic_energy": "O 72%, Nb 26%"}, {"frequency_cm-1": 363, "symmetry": "B3g", "relative_intensity": null, "raman_active": true, "kinetic_energy": "O 93%"}, {"frequency_cm-1": 372, "symmetry": "B3u (∥ a)", "relative_intensity": 7, "raman_active": false, "kinetic_energy": "O 97%"}, {"frequency_cm-1": 380, "symmetry": "B2g", "relative_intensity": null, "raman_active": true, "kinetic_energy": "O 98%"}, {"frequency_cm-1": 383, "symmetry": "B1g", "relative_intensity": null, "raman_active": true, "kinetic_energy": "O 91%"}, {"frequency_cm-1": 391, "symmetry": "Au", "relative_intensity": null, "raman_active": false, "kinetic_energy": "O 93%"}, {"frequency_cm-1": 393, "symmetry": "B2u (∥ b)", "relative_intensity": 0, "raman_active": false, "kinetic_energy": "O 98%"}, {"frequency_cm-1": 398, "symmetry": "Ag", "relative_intensity": null, "raman_active": true, "kinetic_energy": "O 82%, Nb 17%"}, {"frequency_cm-1": 401, "symmetry": "B1u (∥ c)", "relative_intensity": 0, "raman_active": false, "kinetic_energy": "O 84%"}, {"frequency_cm-1": 426, "symmetry": "B3g", "relative_intensity": null, "raman_active": true, "kinetic_energy": "O 81%, Nb 19%", "motion": "stretches Nb–O"}, {"frequency_cm-1": 429, "symmetry": "B1g", "relative_intensity": null, "raman_active": true, "kinetic_energy": "O 100%"}, {"frequency_cm-1": 433, "symmetry": "Au", "relative_intensity": null, "raman_active": false, "kinetic_energy": "O 99%"}, {"frequency_cm-1": 438, "symmetry": "B2u (∥ b)", "relative_intensity": 39, "raman_active": false, "kinetic_energy": "O 79%, Nb 21%"}, {"frequency_cm-1": 441, "symmetry": "B3g", "relative_intensity": null, "raman_active": true, "kinetic_energy": "O 88%"}, {"frequency_cm-1": 442, "symmetry": "B2u (∥ b)", "relative_intensity": 33, "raman_active": false, "kinetic_energy": "O 92%", "motion": "stretches Nb–O"}, {"frequency_cm-1": 449, "symmetry": "B3u (∥ a)", "relative_intensity": 10, "raman_active": false, "kinetic_energy": "O 91%", "motion": "stretches Nb–O"}, {"frequency_cm-1": 454, "symmetry": "B2g", "relative_intensity": null, "raman_active": true, "kinetic_energy": "O 91%", "motion": "stretches Nb–O"}, {"frequency_cm-1": 477, "symmetry": "Ag", "relative_intensity": null, "raman_active": true, "kinetic_energy": "O 98%", "motion": "stretches Nb–O"}, {"frequency_cm-1": 478, "symmetry": "B3u (∥ a)", "relative_intensity": 9, "raman_active": false, "kinetic_energy": "O 94%", "motion": "stretches Nb–O"}, {"frequency_cm-1": 484, "symmetry": "B1u (∥ c)", "relative_intensity": 7, "raman_active": false, "kinetic_energy": "O 96%", "motion": "stretches Nb–O"}, {"frequency_cm-1": 484, "symmetry": "B2g", "relative_intensity": null, "raman_active": true, "kinetic_energy": "O 98%", "motion": "stretches Nb–O"}, {"frequency_cm-1": 488, "symmetry": "B1g", "relative_intensity": null, "raman_active": true, "kinetic_energy": "O 92%", "motion": "stretches Nb–O"}, {"frequency_cm-1": 516, "symmetry": "Au", "relative_intensity": null, "raman_active": false, "kinetic_energy": "O 94%", "motion": "stretches Nb–O"}, {"frequency_cm-1": 517, "symmetry": "B1u (∥ c)", "relative_intensity": 96, "raman_active": false, "kinetic_energy": "O 96%", "motion": "stretches Nb–O"}, {"frequency_cm-1": 520, "symmetry": "Ag", "relative_intensity": null, "raman_active": true, "kinetic_energy": "O 96%", "motion": "stretches Nb–O"}, {"frequency_cm-1": 563, "symmetry": "B1g", "relative_intensity": null, "raman_active": true, "kinetic_energy": "O 94%", "motion": "stretches Nb–O"}, {"frequency_cm-1": 566, "symmetry": "Au", "relative_intensity": null, "raman_active": false, "kinetic_energy": "O 94%", "motion": "stretches Nb–O"}, {"frequency_cm-1": 566, "symmetry": "B3u (∥ a)", "relative_intensity": 44, "raman_active": false, "kinetic_energy": "O 84%, Nb 15%", "motion": "stretches Nb–O"}, {"frequency_cm-1": 594, "symmetry": "B3g", "relative_intensity": null, "raman_active": true, "kinetic_energy": "O 97%", "motion": "stretches Nb–O"}, {"frequency_cm-1": 606, "symmetry": "B2u (∥ b)", "relative_intensity": 10, "raman_active": false, "kinetic_energy": "O 97%", "motion": "stretches Nb–O"}, {"frequency_cm-1": 615, "symmetry": "B1u (∥ c)", "relative_intensity": 20, "raman_active": false, "kinetic_energy": "O 87%", "motion": "stretches Nb–O"}, {"frequency_cm-1": 619, "symmetry": "B2g", "relative_intensity": null, "raman_active": true, "kinetic_energy": "O 86%", "motion": "stretches Nb–O"}, {"frequency_cm-1": 637, "symmetry": "Ag", "relative_intensity": null, "raman_active": true, "kinetic_energy": "O 86%", "motion": "stretches Nb–O"}, {"frequency_cm-1": 665, "symmetry": "Au", "relative_intensity": null, "raman_active": false, "kinetic_energy": "O 87%", "motion": "stretches Nb–O"}, {"frequency_cm-1": 673, "symmetry": "B1g", "relative_intensity": null, "raman_active": true, "kinetic_energy": "O 89%", "motion": "stretches Nb–O"}, {"frequency_cm-1": 682, "symmetry": "B3u (∥ a)", "relative_intensity": 100, "raman_active": false, "kinetic_energy": "O 84%, Nb 15%", "motion": "stretches Nb–O"}, {"frequency_cm-1": 697, "symmetry": "B2u (∥ b)", "relative_intensity": 24, "raman_active": false, "kinetic_energy": "O 83%, Nb 17%", "motion": "stretches Nb–O"}, {"frequency_cm-1": 706, "symmetry": "B3g", "relative_intensity": null, "raman_active": true, "kinetic_energy": "O 86%", "motion": "stretches Nb–O"}, {"frequency_cm-1": 793, "symmetry": "Au", "relative_intensity": null, "raman_active": false, "kinetic_energy": "O 95%", "motion": "stretches Nb–O"}, {"frequency_cm-1": 804, "symmetry": "B2u (∥ b)", "relative_intensity": 17, "raman_active": false, "kinetic_energy": "O 97%", "motion": "stretches Nb–O"}, {"frequency_cm-1": 809, "symmetry": "B1g", "relative_intensity": null, "raman_active": true, "kinetic_energy": "O 94%", "motion": "stretches Nb–O"}, {"frequency_cm-1": 818, "symmetry": "B3g", "relative_intensity": null, "raman_active": true, "kinetic_energy": "O 96%", "motion": "stretches Nb–O"}, {"frequency_cm-1": 821, "symmetry": "B2g", "relative_intensity": null, "raman_active": true, "kinetic_energy": "O 92%", "motion": "stretches Nb–O"}, {"frequency_cm-1": 825, "symmetry": "B3u (∥ a)", "relative_intensity": 0, "raman_active": false, "kinetic_energy": "O 94%", "motion": "stretches Nb–O"}, {"frequency_cm-1": 841, "symmetry": "B1u (∥ c)", "relative_intensity": 9, "raman_active": false, "kinetic_energy": "O 85%", "motion": "stretches Nb–O"}, {"frequency_cm-1": 859, "symmetry": "Ag", "relative_intensity": null, "raman_active": true, "kinetic_energy": "O 87%", "motion": "stretches Nb–O"}, {"frequency_cm-1": 863, "symmetry": "B2g", "relative_intensity": null, "raman_active": true, "kinetic_energy": "O 85%, Nb 15%", "motion": "stretches Nb–O"}]}, "ground_state": {"method": "r²SCAN+U", "program": "dft", "energy_above_hull_meV_per_atom": 0, "magnetic_order": "antiferromagnetic"}, "notes_on_the_results": {"notes": ["The second strongest line, at 517 cm⁻¹, is 96% as strong as the strongest, so a small error could make them change places.", "The Born charges, as means over directions and each element's atoms, are 2.86 for Mn, 6.07 for Nb and −2.50 for O. A line's dipole needn't follow from the mean Born charges, since their principal values run from −4.80 to −0.96 for O."]}, "run_times": {"this_property": ["r²SCAN+U finite-difference Γ-point phonons with their ground state (72 atoms, 24 k-points, spin-polarised): 3.3 h on 16 vCPUs (AMD EPYC).", "r²SCAN+U single point with Berry-phase polarisation, 55 runs (72 atoms, 30 k-points, spin-polarised): 7.2 to 45 min each on 16 vCPUs, summing to 18 h.", "HSE06 single point (72 atoms, 6 k-points, spin-polarised): 71 s on 16 vCPUs (AMD EPYC).", "HSE06 DFPT permittivity and Born charges with their ground state (72 atoms, 6 k-points, spin-polarised): 2.1 h on 32 vCPUs (AMD EPYC).", "Together these used 414 vCPU-hours."]}}